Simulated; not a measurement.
{"formula": "PbS", "space_group": "Fm-3m", "property": "point defect", "of": {"defect": "interstitial Ru"}, "method": {"name": "HSE06 supercell at one k-point, with the atoms relaxed from where r²SCAN+rVV10 left them after a search in PBEsol, and corrected for its size, with r²SCAN+rVV10's changes of energy in a larger supercell of 128 atoms", "program": "VASP 6.6.1, with our DFT code for the band gap and the permittivities, and pydefect 0.10.1 for the correction", "known_error": "Twelve levels of V to Ni in five semiconductors, none an oxide or halide, lay 0.2 eV too near the valence band on average and up to 0.75; those tests had no larger supercell, no relaxation in the hybrid and no 4d or 5d guest. This method failed a later check on impurities in Ge, which was that check's only host with a gap under 1 eV. It missed 9 of 19 measured levels, and we allowed at most a fifth. With each missed one put at a band edge, it was off by 31% of the gap on average, and a guess of mid-gap by 24%. That leaves out 11 more, which it hadn't settled or hadn't been run for."}, "notes": ["Charges from +4 to 0 were calculated, in a supercell of 54 atoms whose images lie 12.6 Å apart. There, at one mean-value k-point, away from Γ, VASP relaxed 15 defect structures with PBEsol, and then, with r²SCAN+rVV10, the best at each charge that the defect held. A relaxation stops, often at its first step in the second functional, once it is predicted to gain under 4 meV more in the first or 8 meV in the second, and that gain is counted. One that runs out of steps may have up to 50 meV left. The size correction (after Kumagai and Oba) uses a static permittivity of over 200.", "Each charge's spin was chosen at a k-point that splits degenerate levels, and in PBEsol unless another came close there, so a higher one may be the true one. Only its likeliest places were calculated, so a lower one may have been missed. Only the nearest neighbours are listed, so longer bonds may be left out.", "The remaining notes are on the crystal's structure and ground state.", "The ground state's two gaps alone don't show whether spin–orbit coupling has inverted the bands.", "Without spin–orbit coupling, the gap in r²SCAN+rVV10 of a compound of Pb, Bi or Po can be far wider than the real one, as it is in PbTe and Bi₂Te₃.", "With spin–orbit coupling a gap in r²SCAN+rVV10 is usually too narrow, unless the bands are inverted, so it needn't be nearer the real one than the gap without."], "caution": "Some of these results are doubtful; see the notes after them.", "structure": {"cell": {"a": 5.941}, "sites": [["Pb", "4a", 0, 0, 0], ["S", "4b", 0.5, 0.5, 0.5]], "relaxed_in": "r²SCAN+rVV10", "starting_structure": "a measured one from the Crystallography Open Database"}, "values": {"host_band_gap_eV": 0.81, "further_charges_may_be_stable": true}, "ground_state": {"method": "r²SCAN+rVV10", "program": "our DFT code", "energy_above_hull_meV_per_atom": 0, "magnetic_order": "none"}, "notes_on_the_results": {"notes": ["VASP then relaxed the perfect cell and five of the defect's structures in HSE06, on the same lattice but without dispersion forces. The perfect cell's atoms hardly moved. The valence-band top is the perfect cell's highest level, moved by r²SCAN's step from its k-point to the true top, and the gap of 0.8 eV is HSE06's by our DFT code. These values leave out spin–orbit coupling, which narrows the ground state's gap by 0.48 eV.", "With r²SCAN+rVV10, VASP also relaxed the states that are stable or nearly so in a larger supercell, of 128 atoms whose images lie 16.8 Å apart, and corrected them likewise. That changed their energies by +0.44 eV at +4, +0.30 eV at +3, +0.22 eV at +2, +0.24 eV at +1 and +0.33 eV at 0. HSE06 wasn't run in that cell, and its energies at those charges are given the same changes.", "As the Fermi level rises through the gap, the defect's charge goes from +3 to +2, then +1, then 0. (+3/+2) lies 0.25 eV above the valence-band top and 0.56 eV below the conduction-band bottom. (+2/+1) lies 0.59 eV above the valence-band top and 0.21 eV below the conduction-band bottom. (+1/0) isn't settled: at a charge of 0, a further electron may well be held like the one before it, but this method can't show by how much. It isn't known whether the defect can turn negative.", "Counting from the valence-band top, the study from r²SCAN+rVV10's energies, in the same gap, has (+3/+2) at 0.24 eV; (+2/+1) at 0.46 eV; (+1/0) at 0.76 eV.", "At a charge of +2, it has 4 S at 2.43 to 2.51 Å and 2 Pb at 2.68 Å. At a charge of +1, with one unpaired electron and 80% of the atoms' spin on one Ru, it has 4 S at 2.36 to 2.59 Å and 3 Pb at 2.61 to 2.86 Å. At a charge of +3, with one unpaired electron and 76% of the atoms' spin on one Ru, it has 4 S at 2.38 to 2.41 Å and 2 Pb at 2.71 Å.", "The defect's own relaxation in HSE06 gained 0.04 eV at +4, 0.04 eV at +3, 0.05 eV at +2, 0.07 eV at +1 and 0.03 eV at 0.", "At a charge of +3 the defect can capture an electron from the conduction-band bottom, which frees 0.56 eV. The atoms then move, by 12.7 amu^½ Å in mass-weighted distance, and give 0.19 eV to phonons, so the emission peaks at 0.36 eV. Of that relaxation, 0.11 eV is the correction for the cell's size, mostly for the ions' polarisation beyond it. The motion and its forces are only those within the cell. By the forces that set off that motion, the phonons' mean energy is 27 meV, and so the Huang–Rhys factor is 7.0. That makes the band 0.17 eV wide at half its height in the cold, and 0.25 eV at 300 K. The two states' parabolas cross 0.17 eV up, which is the classical barrier to capture without light. Any error in HSE06's gap passes into these energies. Stiff modes rule the phonons' mean energy, and far softer ones the atoms' motion, so that Huang–Rhys factor can't be trusted. This isn't the light of a transition within Ru's own d or f shells, which wasn't calculated. In our one test, HSE06 put the emission of C in GaN 0.6 eV too low.", "Where Ru has a partly filled d or f shell, its levels are less sure, since its starting structures and spins come from semilocal functionals, and a hybrid too can misplace such a shell. That near the valence-band top, and at so high a charge, (+3/+2) may not lie in the gap at all, given the error of the correction for the cell's size. Not every starting structure settled in the search for a distortion that traps an electron at a charge of +2, so a lower state at a charge of +1 may have been missed.", "These further numbers aren't settled. By HSE06's own states, at +4, +3, +2, +1 and 0, (+1/0) lies 0.06 eV inside the conduction band.", "In r²SCAN another spin lay about as low at a charge of +2 and +1. The hybrid may not have been run with that spin, so such a charge may be more stable than it seems here.", "The functionals r²SCAN+rVV10, HSE06 and DD-RSH-CAM agree that this defect can turn positive (a donor level), and that it is stable at a charge of +3, +2, +1 and 0. A level counts here however deep it is, and needn't dope the crystal. Further charges may be stable in each. Of the levels that can be compared, (+2/+1) differs most: r²SCAN+rVV10, HSE06 and DD-RSH-CAM put it 57%, 73% and 84% of the way up their gaps, and differ by 27% of the gap. Levels that aren't settled in HSE06 or DD-RSH-CAM are left out of this comparison, and the functionals may differ more on those. These results aren't independent: each hybrid starts from r²SCAN+rVV10's structures and spins and tries no other charge, and r²SCAN+rVV10 takes HSE06's band edges.", "Across a series of dopants between the atoms in this crystal, r²SCAN+rVV10 and HSE06 mostly agree on the trend of the levels that both give as values. Among 5 dopants, 10 pairs of those levels have the same charges and lie at least 5% of the gap apart in some functional, and both put 9 of these pairs in the same order. That leaves out any level that one of them doesn't settle, on which they may agree less. DD-RSH-CAM has too few of those levels to be compared."]}, "run_times": {"this_property": ["Our DFT code, r²SCAN single point, 2 runs (2 atoms): 3 s (6×6×6 k-mesh) and 3 s (9×9×9 k-mesh) on 4 vCPUs.", "Our DFT code, r²SCAN single point with band energies, 3 runs (2 atoms): from 2 s (432 k-points, bands at 12 k-points) to 4 s (7×7×7 k-mesh, bands at 4 k-points) on 4 vCPUs (AMD EPYC), summing to 10 s.", "Our DFT code, HSE06 single point with band energies (2 atoms, 7×7×7 k-mesh, bands at 1 k-point): 10 s on 16 vCPUs (AMD EPYC).", "Our DFT code, r²SCAN DFPT Γ-point phonons, permittivity and Born charges with their ground state (2 atoms, 9×9×9 k-mesh, further k-points of its own for the field's response): 24 s on 4 vCPUs (AMD EPYC).", "Our DFT code, r²SCAN DFPT Γ-point phonons with their ground state (2 atoms, 14×14×14 k-mesh): 8 s on 16 vCPUs (AMD EPYC).", "pydefect, finite-size charge corrections, 31 runs: 2 to 4 s each on 4 vCPUs, summing to 74 s.", "Its runs, timed or not, include those on the perfect crystal, and the semilocal search for the defect's structures."]}}